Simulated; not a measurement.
{"material": "AuGa₂ on AlGaN₂(0001)", "family": "contacts to nitride semiconductors", "design": {"semiconductor": "AlGaN2", "face": "(0001)", "contact": "AuGa2"}, "name": "AuGa₂ on AlGaN₂(0001)", "semiconductor": "AlGaN2", "semiconductor_face": "(0001)", "contact": "AuGa2", "contact_structure": "fluorite type", "contact_space_group": "Fm-3m", "spin": "none, so any magnetic order is left out", "terminating_element": null, "segregated_element": null, "method": "Periodic cells of alternating semiconductor and contact, each with two interfaces and its own orientation of the contact, which takes the strain. The learned potential PET-MAD chose each cell's endings and arrangement. Our DFT code then relaxed all but the semiconductor's middle in r²SCAN (with that build's own PAW datasets, at 510 eV). That build's own runs of the bulk crystals set its energies and levels against tables of the crystals' lattices, energies of formation and HSE06 band edges. Those tables and the comparison with measurements were made beforehand, with older builds of our DFT code. The potential searched cell 1 twice, on slabs with 6 and with 12 Å of the contact, and the first structure was kept unless the second was over 0.02 J/m² lower by that potential. A barrier joins r²SCAN's Fermi level to the bulk's HSE06 band edges through the electrostatic potential in that middle, with spin–orbit coupling in the valence edge. It is the named face's, and the interface energy is the mean of that face's and the opposite one's. The interface energy is against the bulk semiconductor and the strained contact, whose strain energy is the learned potential's, at the chemical potentials given, which are in the middle of any range that is left free, and against the pure element for any added atoms. That with no reservoir has each cell at the potentials that favour it least, of those that the two crystals allow with the difference between the two mixed elements held as given. A relaxation has settled once its forces are under 0.12 eV/Å and the next step promises under 0.03 eV, or once they are under 0.35 eV/Å and two steps have gained under 0.03 eV.", "check_against_measurements": {"summary": "This method failed its comparison with measurements on such contacts. Against published electron barriers of 13 contacts on GaN and AlN, it was 1.16 eV off (root mean square), though studies of n-type and p-type layers differ by more than that among themselves. Within one study, the difference between two contacts was 1.00 eV off, which is worse than the 0.42 eV of predicting none. AlGaN₂, BN, most compounds and interface energies are unchecked. That comparison came before the search was made to favour stoichiometric faces, and a rerun of most of its cases was still worse than predicting none. The calculated gaps of GaN and AlN are 3.15 and 5.61 eV, against a measured 3.43 (Liu et al., MRS Proceedings) and 6.02 (Physical Review B 82, 075208, 2010). So these values are this method's, and aren't known to be a real contact's.", "properties": {}}, "notes": ["across this face the ordered alloy is a stack of pure planes, and each face is tried with only three of its four endings, so which parent compound's layer the contact meets, and a surplus of up to a plane, needn't be a preference", "on this polar face the barrier is rough, as the potential's slope in the semiconductor's middle is followed in a straight line to the face", "every interface is clean and at 0 K; the search lets the outer 3 to 4 Å of each crystal mix, which for a reactive metal can take up most or all of the contact, as that may be only 11 Å thick", "the search is short and can miss the lowest arrangement, and the barriers have no image lowering or band bending", "the k-mesh is shifted to leave out the zone's centre, so states at a band's very edge aren't sampled; a negative barrier means that the Fermi level lies in the band, and its size is rough", "VASP supplied the band edges' small steps from the k-mesh to the true extrema, and the spin–orbit shift", "the two mixed elements' chemical potentials differ as the energies of formation of AlN and GaN do, or as nearly as the contact allows", "in choosing the cells, any more or less N than a stoichiometric face has was priced at whichever end of the semiconductor's range of chemical potentials favours it least", "AlGaN₂ is an ordered crystal, which stands for the alloy with equal parts", "the search could add or remove outer atoms, so the element that meets the contact needn't be the one that usually ends this face"], "electron_barrier_eV": 1.53, "hole_barrier_eV": 2.65, "hse06_band_gap_eV": 4.18, "interface_energy_J_per_m2": 1.21, "interface_energy_with_no_reservoir_J_per_m2": 1.29, "values_are": "means over the cells", "cells_without_a_result": 0, "barrier_standard_error_eV": 0.19, "barrier_standard_error_is": "from the 0.27 eV by which such a contact's cells usually scatter", "chemical_potentials_against_the_elements_eV": {"Al": -2.13, "Ga": -0.17, "N": -1.12, "Au": -0.34}, "cells": [{"contact_face": "(111)", "contact_strains_percent": [-3.5, -3.5], "area_angstrom2": 60.0, "formula": "Al28Au12Ga62N63", "electron_barrier_eV": 1.54, "hole_barrier_eV": 2.64, "interface_energy_J_per_m2": 1.16, "rough_electron_barrier_at_the_opposite_face_eV": 1.52, "k_mesh": [4, 4, 1], "largest_force_eV_per_angstrom": 0.085, "relaxation_settled": true, "thickest_mixed_layer_angstrom": 0.0, "contact_atoms": 39, "contact_atoms_over_3.6_angstrom_from_the_semiconductors": 25, "structure_from_the_learned_potential": {"lattice_angstrom": [[-1.573, 8.172, 0.0], [-6.291, -5.448, 0.0], [2.421, 5.044, 35.246]], "species": ["Au", "Au", "Au", "Au", "Ga", "Ga", "Ga", "Ga", "Ga", "Ga", "Ga", "N", "N", "N", "N", "N", "N", "N", "Ga", "Ga", "Ga", "Ga", "Ga", "Ga", "Ga", "N", "N", "N", "N", "N", "N", "N", "Al", "Al", "Al", "Al", "Al", "Al", "Al", "N", "N", "N", "N", "N", "N", "N", "Ga", "Ga", "Ga", "Ga", "Ga", "Ga", "Ga", "N", "N", "N", "N", "N", "N", "N", "Al", "Al", "Al", "Al", "Al", "Al", "Al", "N", "N", "N", "N", "N", "N", "N", "Ga", "Ga", "Ga", "Ga", "Ga", "Ga", "Ga", "N", "N", "N", "N", "N", "N", "N", "Al", "Al", "Al", "Al", "Al", "Al", "Al", "N", "N", "N", "N", "N", "N", "N", "Ga", "Ga", "Ga", "Ga", "Ga", "Ga", "Ga", "N", "N", "N", "N", "N", "N", "N", "Al", "Al", "Al", "Al", "Al", "Al", "Al", "N", "N", "N", "N", "N", "N", "Ga", "N", "Ga", "Ga", "Ga", "Ga", "Ga", "Ga", "Ga", "Ga", "Ga", "Ga", "Au", "Au", "Au", "Au", "Ga", "Ga", "Ga", "Ga", "Ga", "Ga", "Ga", "Ga", "Au", "Au", "Au", "Au", "Ga", "Ga", "Ga", "Ga", "Ga", "Ga", "Ga", "Ga"], "cartesian_positions_angstrom": [[-5.902, 3.356, -14.249], [-1.483, 1.381, -14.254], [-1.996, 6.2, -14.163], [-4.73, -0.915, -14.21], [0.014, 0.025, -12.588], [-6.561, -0.382, -12.508], [-4.278, -2.772, -12.516], [-3.342, 0.427, -12.527], [-3.283, 5.171, -12.32], [-4.426, 2.75, -12.339], [-1.751, 2.954, -12.339], [0.002, 0.004, -10.64], [-6.31, -0.016, -10.584], [-3.146, 0.02, -10.596], [-4.699, -2.734, -10.584], [-3.132, 5.446, -10.406], [-1.581, 2.709, -10.417], [-4.728, 2.736, -10.417], [-4.716, -0.908, -9.92], [-6.31, 1.799, -9.901], [-1.577, -0.883, -9.903], [-6.268, -3.638, -9.896], [-1.561, 4.537, -9.784], [-4.728, 4.549, -9.783], [-3.154, 1.802, -9.79], [-4.717, -0.908, -7.95], [-6.303, 1.807, -7.933], [-1.572, -0.893, -7.934], [-6.278, -3.639, -7.93], [-1.563, 4.538, -7.859], [-4.724, 4.547, -7.858], [-3.15, 1.807, -7.863], [0.0, -0.001, -7.325], [-4.732, 2.719, -7.307], [-1.564, 2.713, -7.307], [-3.142, 5.461, -7.308], [-6.281, 0.002, -7.313], [-4.726, -2.717, -7.311], [-3.147, -0.01, -7.313], [-4.725, -2.718, -5.431], [-6.284, 0.003, -5.432], [-3.148, -0.007, -5.432], [-4.725, 2.723, -5.426], [-0.001, 0.0, -5.44], [-1.571, 2.72, -5.426], [-3.144, 5.454, -5.427], [-6.291, -3.634, -4.752], [-1.57, 4.54, -4.757], [-4.719, -0.907, -4.749], [-6.294, 1.817, -4.752], [-1.572, -0.905, -4.752], [-3.148, 1.814, -4.757], [-4.72, 4.543, -4.757], [-6.291, -3.632, -2.798], [-1.573, 4.54, -2.798], [-4.718, -0.908, -2.798], [-6.291, 1.816, -2.798], [-1.573, -0.908, -2.798], [-3.145, 1.816, -2.798], [-4.718, 4.54, -2.798], [-4.718, -2.724, -2.226], [-6.291, -0.0, -2.226], [-3.145, -0.0, -2.226], [-4.718, 2.724, -2.226], [0.0, 0.0, -2.226], [-1.573, 2.724, -2.226], [-3.145, 5.448, -2.226], [-4.718, -2.724, -0.334], [-6.291, -0.0, -0.334], [-3.145, -0.0, -0.334], [-4.718, 2.724, -0.334], [0.0, 0.0, -0.334], [-1.573, 2.724, -0.334], [-3.145, 5.448, -0.334], [-6.291, -3.632, 0.334], [-1.573, 4.54, 0.334], [-4.718, -0.908, 0.334], [-6.291, 1.816, 0.334], [-1.573, -0.908, 0.334], [-3.145, 1.816, 0.334], [-4.718, 4.54, 0.334], [-6.291, -3.632, 2.3], [-1.573, 4.54, 2.3], [-4.718, -0.908, 2.3], [-6.291, 1.816, 2.3], [-1.573, -0.908, 2.3], [-3.145, 1.816, 2.3], [-4.718, 4.54, 2.3], [-4.718, -2.724, 2.872], [-6.291, -0.0, 2.872], [-3.145, -0.0, 2.872], [-4.718, 2.724, 2.872], [0.0, 0.0, 2.872], [-1.573, 2.724, 2.872], [-3.145, 5.448, 2.872], [-4.72, -2.723, 4.765], [-6.293, -0.001, 4.77], [-3.149, -0.0, 4.781], [-4.719, 2.727, 4.781], [0.0, 0.001, 4.77], [-1.572, 2.723, 4.781], [-3.148, 5.45, 4.77], [-6.282, -3.633, 5.421], [-1.576, 4.546, 5.42], [-4.726, -0.915, 5.421], [-6.295, 1.812, 5.42], [-1.568, -0.908, 5.42], [-3.146, 1.817, 5.419], [-4.723, 4.551, 5.421], [-4.729, -0.924, 7.397], [-1.576, 4.548, 7.397], [-4.728, 4.557, 7.397], [-6.296, 1.809, 7.397], [-1.564, -0.909, 7.396], [-6.272, -3.632, 7.396], [-3.146, 1.816, 7.434], [-3.153, -0.036, 7.91], [-4.746, 2.749, 7.912], [-1.538, 2.736, 7.912], [-6.288, -0.007, 7.964], [-6.286, -5.44, 7.962], [-3.153, 5.449, 7.962], [-4.719, -2.723, 8.001], [-3.163, -0.025, 9.824], [-1.544, 2.722, 9.827], [-4.734, 2.752, 9.828], [-6.285, -0.03, 9.874], [-7.842, 2.749, 9.869], [-3.177, 5.455, 9.871], [-3.148, 1.816, 10.113], [-4.722, -2.722, 9.943], [-6.295, 1.801, 10.532], [-1.589, 4.547, 10.538], [-1.56, -0.901, 10.528], [-6.326, -3.638, 10.624], [-4.7, 4.518, 10.618], [-4.707, -0.873, 10.625], [-5.705, 1.514, 12.887], [-1.561, -0.273, 12.883], [-2.114, 4.214, 12.901], [-4.709, -2.719, 12.827], [-4.123, -0.388, 13.44], [-4.557, 3.786, 13.45], [-0.721, 2.047, 13.434], [-1.539, 6.359, 14.202], [-3.136, 1.822, 14.384], [-6.312, -1.077, 14.688], [-4.023, 6.028, 14.673], [-6.907, 3.222, 14.747], [-0.747, 2.161, 16.221], [-3.959, -0.414, 16.237], [-1.436, 6.398, 16.725], [-4.652, 3.753, 16.243], [-6.94, 3.268, 17.445], [-3.893, 6.03, 17.289], [-6.218, -1.07, 17.304], [-3.158, 1.858, 17.098], [-2.35, 4.099, 18.287], [-5.461, 1.267, 18.363], [-1.541, 0.183, 18.361], [-4.533, -2.715, 18.504], [-6.982, 3.209, 20.142], [-3.611, 6.052, 19.892], [-6.287, -1.145, 19.915], [-3.267, 2.029, 19.795]]}, "structure_relaxed_in_r2scan": {"lattice_angstrom": [[-1.573, 8.172, 0.0], [-6.291, -5.448, 0.0], [2.443, 5.202, 35.241]], "species": ["Au", "Au", "Au", "Au", "Ga", "Ga", "Ga", "Ga", "Ga", "Ga", "Ga", "N", "N", "N", "N", "N", "N", "N", "Ga", "Ga", "Ga", "Ga", "Ga", "Ga", "Ga", "N", "N", "N", "N", "N", "N", "N", "Al", "Al", "Al", "Al", "Al", "Al", "Al", "N", "N", "N", "N", "N", "N", "N", "Ga", "Ga", "Ga", "Ga", "Ga", "Ga", "Ga", "N", "N", "N", "N", "N", "N", "N", "Al", "Al", "Al", "Al", "Al", "Al", "Al", "N", "N", "N", "N", "N", "N", "N", "Ga", "Ga", "Ga", "Ga", "Ga", "Ga", "Ga", "N", "N", "N", "N", "N", "N", "N", "Al", "Al", "Al", "Al", "Al", "Al", "Al", "N", "N", "N", "N", "N", "N", "N", "Ga", "Ga", "Ga", "Ga", "Ga", "Ga", "Ga", "N", "N", "N", "N", "N", "N", "N", "Al", "Al", "Al", "Al", "Al", "Al", "Al", "N", "N", "N", "N", "N", "N", "Ga", "N", "Ga", "Ga", "Ga", "Ga", "Ga", "Ga", "Ga", "Ga", "Ga", "Ga", "Au", "Au", "Au", "Au", "Ga", "Ga", "Ga", "Ga", "Ga", "Ga", "Ga", "Ga", "Au", "Au", "Au", "Au", "Ga", "Ga", "Ga", "Ga", "Ga", "Ga", "Ga", "Ga"], "cartesian_positions_angstrom": [[-5.871, 3.346, -14.291], [-1.482, 1.307, -14.225], [-1.975, 6.355, -14.1], [-4.78, -0.98, -14.168], [0.073, 0.109, -12.534], [-6.615, -0.327, -12.522], [-4.235, -2.824, -12.524], [-3.392, 0.474, -12.562], [-3.237, 5.134, -12.342], [-4.432, 2.756, -12.333], [-1.783, 2.946, -12.36], [0.01, 0.013, -10.584], [-6.316, -0.016, -10.573], [-3.149, 0.021, -10.607], [-4.689, -2.736, -10.578], [-3.132, 5.441, -10.401], [-1.574, 2.712, -10.414], [-4.729, 2.736, -10.39], [-4.715, -0.907, -9.939], [-6.308, 1.796, -9.886], [-1.581, -0.885, -9.919], [-6.264, -3.628, -9.886], [-1.56, 4.536, -9.784], [-4.724, 4.551, -9.778], [-3.149, 1.797, -9.799], [-4.718, -0.907, -7.943], [-6.304, 1.806, -7.909], [-1.575, -0.891, -7.927], [-6.277, -3.634, -7.91], [-1.564, 4.538, -7.847], [-4.723, 4.549, -7.843], [-3.149, 1.807, -7.857], [-0.002, 0.0, -7.328], [-4.731, 2.719, -7.312], [-1.565, 2.714, -7.309], [-3.141, 5.465, -7.314], [-6.28, 0.001, -7.314], [-4.725, -2.713, -7.312], [-3.147, -0.011, -7.32], [-4.723, -2.718, -5.422], [-6.283, 0.001, -5.423], [-3.147, -0.007, -5.427], [-4.723, 2.723, -5.42], [-0.001, 0.0, -5.432], [-1.571, 2.719, -5.419], [-3.143, 5.454, -5.421], [-6.29, -3.634, -4.757], [-1.57, 4.54, -4.763], [-4.717, -0.907, -4.752], [-6.294, 1.817, -4.758], [-1.572, -0.905, -4.757], [-3.148, 1.813, -4.762], [-4.718, 4.543, -4.763], [-6.291, -3.632, -2.798], [-1.573, 4.54, -2.798], [-4.718, -0.908, -2.798], [-6.291, 1.816, -2.798], [-1.573, -0.908, -2.798], [-3.145, 1.816, -2.798], [-4.718, 4.54, -2.798], [-4.718, -2.724, -2.226], [-6.291, 0.0, -2.226], [-3.145, 0.0, -2.226], [-4.718, 2.724, -2.226], [0.0, 0.0, -2.226], [-1.573, 2.724, -2.226], [-3.145, 5.448, -2.226], [-4.718, -2.724, -0.334], [-6.291, 0.0, -0.334], [-3.145, 0.0, -0.334], [-4.718, 2.724, -0.334], [0.0, 0.0, -0.334], [-1.573, 2.724, -0.334], [-3.145, 5.448, -0.334], [-6.291, -3.632, 0.334], [-1.573, 4.54, 0.334], [-4.718, -0.908, 0.334], [-6.291, 1.816, 0.334], [-1.573, -0.908, 0.334], [-3.145, 1.816, 0.334], [-4.718, 4.54, 0.334], [-6.291, -3.632, 2.3], [-1.573, 4.54, 2.3], [-4.718, -0.908, 2.3], [-6.291, 1.816, 2.3], [-1.573, -0.908, 2.3], [-3.145, 1.816, 2.3], [-4.718, 4.54, 2.3], [-4.718, -2.724, 2.872], [-6.291, 0.0, 2.872], [-3.145, 0.0, 2.872], [-4.718, 2.724, 2.872], [0.0, 0.0, 2.872], [-1.573, 2.724, 2.872], [-3.145, 5.448, 2.872], [-4.713, -2.724, 4.76], [-6.286, -0.001, 4.764], [-3.141, -0.001, 4.772], [-4.713, 2.724, 4.772], [0.006, -0.001, 4.764], [-1.566, 2.723, 4.772], [-3.14, 5.448, 4.764], [-6.277, -3.634, 5.427], [-1.568, 4.544, 5.429], [-4.718, -0.914, 5.427], [-6.289, 1.811, 5.429], [-1.562, -0.91, 5.429], [-3.14, 1.815, 5.428], [-4.714, 4.546, 5.427], [-4.715, -0.92, 7.387], [-1.563, 4.546, 7.391], [-4.713, 4.55, 7.388], [-6.286, 1.808, 7.391], [-1.554, -0.911, 7.392], [-6.264, -3.633, 7.388], [-3.133, 1.814, 7.412], [-3.14, -0.032, 7.936], [-4.73, 2.741, 7.934], [-1.531, 2.734, 7.934], [-6.277, -0.007, 7.986], [-6.275, -5.444, 7.981], [-3.14, 5.446, 7.983], [-4.704, -2.723, 8.002], [-3.144, -0.024, 9.833], [-1.53, 2.719, 9.832], [-4.716, 2.737, 9.833], [-6.272, -0.026, 9.876], [-7.83, 2.739, 9.871], [-3.153, 5.449, 9.871], [-3.128, 1.812, 10.182], [-4.694, -2.722, 9.909], [-6.284, 1.798, 10.572], [-1.568, 4.546, 10.582], [-1.542, -0.911, 10.572], [-6.294, -3.641, 10.624], [-4.684, 4.516, 10.633], [-4.697, -0.881, 10.652], [-5.748, 1.544, 12.935], [-1.657, -0.357, 12.918], [-2.082, 4.139, 12.921], [-4.827, -2.723, 12.766], [-4.225, -0.42, 13.434], [-4.584, 3.85, 13.318], [-0.772, 1.927, 13.452], [-1.574, 6.29, 14.234], [-3.215, 1.818, 14.277], [-6.36, -1.191, 14.729], [-4.108, 6.041, 14.659], [-6.911, 3.168, 14.761], [-0.731, 2.13, 16.185], [-4.06, -0.365, 16.15], [-1.47, 6.38, 16.782], [-4.705, 3.838, 16.109], [-6.92, 3.246, 17.457], [-3.997, 6.083, 17.272], [-6.264, -1.111, 17.359], [-3.189, 1.92, 16.964], [-2.452, 4.135, 18.298], [-5.421, 1.266, 18.358], [-1.6, 0.251, 18.306], [-4.603, -2.772, 18.644], [-7.022, 3.109, 20.128], [-3.613, 6.138, 19.844], [-6.322, -1.044, 19.922], [-3.28, 2.126, 19.722]]}}, {"contact_face": "(111)", "contact_strains_percent": [-3.5, -3.5], "area_angstrom2": 60.0, "formula": "Al28Au12Ga63N63", "electron_barrier_eV": 1.52, "hole_barrier_eV": 2.66, "interface_energy_J_per_m2": 1.25, "rough_electron_barrier_at_the_opposite_face_eV": 1.5, "k_mesh": [4, 4, 1], "largest_force_eV_per_angstrom": 0.081, "relaxation_settled": true, "thickest_mixed_layer_angstrom": 0.0, "contact_atoms": 40, "contact_atoms_over_3.6_angstrom_from_the_semiconductors": 26, "structure_from_the_learned_potential": {"lattice_angstrom": [[-1.573, 8.172, 0.0], [-6.291, -5.448, 0.0], [1.348, 2.041, 35.462]], "species": ["Ga", "Au", "Au", "Au", "Au", "Ga", "Ga", "Ga", "Ga", "Ga", "Ga", "Ga", "N", "N", "N", "N", "N", "N", "N", "Ga", "Ga", "Ga", "Ga", "Ga", "Ga", "Ga", "N", "N", "N", "N", "N", "N", "N", "Al", "Al", "Al", "Al", "Al", "Al", "Al", "N", "N", "N", "N", "N", "N", "N", "Ga", "Ga", "Ga", "Ga", "Ga", "Ga", "Ga", "N", "N", "N", "N", "N", "N", "N", "Al", "Al", "Al", "Al", "Al", "Al", "Al", "N", "N", "N", "N", "N", "N", "N", "Ga", "Ga", "Ga", "Ga", "Ga", "Ga", "Ga", "N", "N", "N", "N", "N", "N", "N", "Al", "Al", "Al", "Al", "Al", "Al", "Al", "N", "N", "N", "N", "N", "N", "N", "Ga", "Ga", "Ga", "Ga", "Ga", "Ga", "Ga", "N", "N", "N", "N", "N", "N", "N", "Al", "Al", "Al", "Al", "Al", "Al", "Al", "N", "N", "N", "N", "N", "N", "Ga", "N", "Ga", "Ga", "Ga", "Ga", "Ga", "Ga", "Ga", "Ga", "Ga", "Ga", "Au", "Au", "Au", "Au", "Ga", "Ga", "Ga", "Ga", "Ga", "Ga", "Ga", "Ga", "Au", "Au", "Au", "Au", "Ga", "Ga", "Ga", "Ga", "Ga", "Ga", "Ga", "Ga"], "cartesian_positions_angstrom": [[-2.301, 4.609, -15.458], [-4.741, 4.671, -14.32], [-6.448, -2.015, -14.238], [-1.63, 0.858, -14.086], [-6.008, 1.949, -14.155], [-4.497, -2.286, -12.514], [-6.344, -0.037, -12.501], [-1.723, 7.712, -12.523], [-2.999, 5.412, -12.437], [-3.339, 0.004, -12.396], [-4.398, 2.742, -12.405], [-1.853, 2.833, -12.405], [-4.712, -2.702, -10.595], [-1.574, 8.134, -10.6], [-6.296, -0.014, -10.547], [-1.564, 2.718, -10.492], [-4.722, 2.736, -10.491], [-3.164, 5.434, -10.477], [-3.145, 0.029, -10.447], [-6.271, -3.654, -9.94], [-6.294, 1.811, -9.881], [-4.742, 4.552, -9.848], [-4.726, -0.904, -9.832], [-1.575, -0.909, -9.841], [-1.572, 4.537, -9.832], [-3.14, 1.831, -9.796], [-6.282, -3.642, -7.954], [-6.291, 1.811, -7.922], [-4.725, -0.911, -7.894], [-4.728, 4.543, -7.9], [-1.57, -0.908, -7.896], [-1.568, 4.539, -7.892], [-3.145, 1.821, -7.868], [-6.287, -5.447, -7.324], [-1.558, 2.718, -7.317], [-3.148, 5.446, -7.312], [-4.728, -2.73, -7.315], [-4.725, 2.727, -7.309], [-3.145, -0.003, -7.305], [-6.293, 0.003, -7.305], [-4.724, -2.725, -5.433], [-6.293, 0.004, -5.427], [-3.147, -0.004, -5.426], [-4.723, 2.725, -5.429], [0.0, 0.002, -5.439], [-1.567, 2.722, -5.434], [-3.147, 5.446, -5.43], [-6.291, -3.634, -4.752], [-1.573, 4.539, -4.755], [-4.72, -0.908, -4.753], [-6.293, 1.819, -4.752], [-1.571, -0.908, -4.756], [-3.145, 1.817, -4.758], [-4.721, 4.542, -4.754], [-6.291, -3.632, -2.798], [-1.573, 4.54, -2.798], [-4.718, -0.908, -2.798], [-6.291, 1.816, -2.798], [-1.573, -0.908, -2.798], [-3.145, 1.816, -2.798], [-4.718, 4.54, -2.798], [-4.718, -2.724, -2.226], [-6.291, -0.0, -2.226], [-3.145, -0.0, -2.226], [-4.718, 2.724, -2.226], [0.0, 0.0, -2.226], [-1.573, 2.724, -2.226], [-3.145, 5.448, -2.226], [-4.718, -2.724, -0.334], [-6.291, -0.0, -0.334], [-3.145, -0.0, -0.334], [-4.718, 2.724, -0.334], [0.0, 0.0, -0.334], [-1.573, 2.724, -0.334], [-3.145, 5.448, -0.334], [-6.291, -3.632, 0.334], [-1.573, 4.54, 0.334], [-4.718, -0.908, 0.334], [-6.291, 1.816, 0.334], [-1.573, -0.908, 0.334], [-3.145, 1.816, 0.334], [-4.718, 4.54, 0.334], [-6.291, -3.632, 2.3], [-1.573, 4.54, 2.3], [-4.718, -0.908, 2.3], [-6.291, 1.816, 2.3], [-1.573, -0.908, 2.3], [-3.145, 1.816, 2.3], [-4.718, 4.54, 2.3], [-4.718, -2.724, 2.872], [-6.291, -0.0, 2.872], [-3.145, -0.0, 2.872], [-4.718, 2.724, 2.872], [0.0, 0.0, 2.872], [-1.573, 2.724, 2.872], [-3.145, 5.448, 2.872], [-4.719, -2.725, 4.768], [-6.292, 0.002, 4.78], [-3.146, 0.002, 4.773], [-4.719, 2.725, 4.767], [-0.0, 0.001, 4.769], [-1.574, 2.724, 4.781], [-3.148, 5.448, 4.781], [-6.285, -3.634, 5.422], [-1.574, 4.541, 5.42], [-4.715, -0.913, 5.42], [-6.29, 1.825, 5.422], [-1.571, -0.902, 5.421], [-3.154, 1.818, 5.426], [-4.725, 4.535, 5.424], [-4.73, 4.531, 7.398], [-6.288, 1.831, 7.393], [-6.277, -3.637, 7.396], [-4.715, -0.914, 7.393], [-1.571, -0.903, 7.398], [-3.156, 1.822, 7.404], [-1.573, 4.539, 7.432], [-6.267, 0.026, 7.914], [-1.561, 2.692, 7.92], [-3.179, 5.454, 7.919], [-3.149, 0.005, 7.95], [-6.287, -5.446, 7.972], [-4.713, -2.726, 7.978], [-4.728, 2.728, 7.996], [-6.287, 0.04, 9.824], [-3.184, 5.426, 9.838], [-1.531, 2.7, 9.842], [-3.154, 0.012, 9.847], [-0.016, 0.014, 9.881], [-4.683, -2.717, 9.892], [-1.569, 4.542, 10.136], [-4.745, 2.707, 9.922], [-1.595, -0.903, 10.512], [-3.14, 1.814, 10.55], [-4.714, -0.892, 10.54], [-6.25, -3.616, 10.589], [-6.342, 1.815, 10.631], [-4.71, 4.51, 10.643], [-6.441, 3.779, 12.817], [-5.316, -0.534, 12.891], [-2.615, 2.181, 12.92], [-3.239, 6.651, 12.879], [-4.076, 4.325, 13.484], [-6.953, 1.364, 13.338], [-6.532, -2.707, 13.68], [-3.19, 0.033, 14.245], [-1.704, 4.684, 14.453], [-4.788, 2.007, 14.585], [-0.706, 0.388, 14.686], [-4.141, -2.278, 14.799], [-7.086, 1.325, 16.136], [-4.051, 4.168, 16.267], [-6.456, -2.718, 16.352], [-3.24, -0.146, 16.746], [-1.701, 4.63, 17.275], [-4.82, 1.872, 17.183], [-0.707, 0.343, 17.324], [-4.168, -2.45, 17.508], [-6.287, 3.502, 18.832], [-3.345, 6.331, 18.45], [-5.63, -0.378, 18.384], [-2.36, 2.218, 18.006], [-2.204, 4.01, 20.008], [-4.222, 1.939, 19.783], [-1.092, 0.843, 20.008], [-4.228, -2.162, 20.116]]}, "structure_relaxed_in_r2scan": {"lattice_angstrom": [[-1.573, 8.172, 0.0], [-6.291, -5.448, 0.0], [1.265, 2.038, 35.462]], "species": ["Ga", "Au", "Au", "Au", "Au", "Ga", "Ga", "Ga", "Ga", "Ga", "Ga", "Ga", "N", "N", "N", "N", "N", "N", "N", "Ga", "Ga", "Ga", "Ga", "Ga", "Ga", "Ga", "N", "N", "N", "N", "N", "N", "N", "Al", "Al", "Al", "Al", "Al", "Al", "Al", "N", "N", "N", "N", "N", "N", "N", "Ga", "Ga", "Ga", "Ga", "Ga", "Ga", "Ga", "N", "N", "N", "N", "N", "N", "N", "Al", "Al", "Al", "Al", "Al", "Al", "Al", "N", "N", "N", "N", "N", "N", "N", "Ga", "Ga", "Ga", "Ga", "Ga", "Ga", "Ga", "N", "N", "N", "N", "N", "N", "N", "Al", "Al", "Al", "Al", "Al", "Al", "Al", "N", "N", "N", "N", "N", "N", "N", "Ga", "Ga", "Ga", "Ga", "Ga", "Ga", "Ga", "N", "N", "N", "N", "N", "N", "N", "Al", "Al", "Al", "Al", "Al", "Al", "Al", "N", "N", "N", "N", "N", "N", "Ga", "N", "Ga", "Ga", "Ga", "Ga", "Ga", "Ga", "Ga", "Ga", "Ga", "Ga", "Au", "Au", "Au", "Au", "Ga", "Ga", "Ga", "Ga", "Ga", "Ga", "Ga", "Ga", "Au", "Au", "Au", "Au", "Ga", "Ga", "Ga", "Ga", "Ga", "Ga", "Ga", "Ga"], "cartesian_positions_angstrom": [[-2.295, 4.638, -15.451], [-4.752, 4.699, -14.285], [-6.457, -2.083, -14.241], [-1.641, 0.838, -14.045], [-5.857, 1.811, -14.08], [-4.488, -2.236, -12.507], [-6.476, -0.109, -12.496], [-1.696, 7.654, -12.564], [-2.972, 5.365, -12.426], [-3.421, 0.053, -12.42], [-4.356, 2.842, -12.394], [-1.846, 2.833, -12.391], [-4.709, -2.7, -10.578], [-1.566, 8.131, -10.609], [-6.302, -0.022, -10.516], [-1.56, 2.719, -10.463], [-4.712, 2.743, -10.474], [-3.161, 5.436, -10.446], [-3.157, 0.034, -10.451], [-6.265, -3.662, -9.953], [-6.292, 1.808, -9.896], [-4.744, 4.558, -9.84], [-4.728, -0.906, -9.832], [-1.574, -0.898, -9.866], [-1.574, 4.536, -9.809], [-3.138, 1.83, -9.795], [-6.282, -3.643, -7.943], [-6.291, 1.812, -7.916], [-4.724, -0.91, -7.881], [-4.73, 4.546, -7.881], [-1.57, -0.904, -7.898], [-1.571, 4.539, -7.865], [-3.147, 1.823, -7.856], [-6.286, -5.447, -7.332], [-1.557, 2.715, -7.318], [-3.151, 5.451, -7.315], [-4.73, -2.73, -7.316], [-4.727, 2.728, -7.312], [-3.144, -0.002, -7.311], [-6.292, 0.006, -7.309], [-4.724, -2.725, -5.424], [-6.29, 0.004, -5.42], [-3.146, -0.003, -5.421], [-4.722, 2.725, -5.421], [0.001, 0.001, -5.434], [-1.566, 2.72, -5.425], [-3.147, 5.448, -5.423], [-6.291, -3.636, -4.756], [-1.573, 4.539, -4.762], [-4.72, -0.908, -4.759], [-6.293, 1.819, -4.757], [-1.571, -0.908, -4.761], [-3.145, 1.816, -4.763], [-4.721, 4.542, -4.76], [-6.291, -3.632, -2.798], [-1.573, 4.54, -2.798], [-4.718, -0.908, -2.798], [-6.291, 1.816, -2.798], [-1.573, -0.908, -2.798], [-3.145, 1.816, -2.798], [-4.718, 4.54, -2.798], [-4.718, -2.724, -2.226], [-6.291, 0.0, -2.226], [-3.145, 0.0, -2.226], [-4.718, 2.724, -2.226], [0.0, 0.0, -2.226], [-1.573, 2.724, -2.226], [-3.145, 5.448, -2.226], [-4.718, -2.724, -0.334], [-6.291, 0.0, -0.334], [-3.145, 0.0, -0.334], [-4.718, 2.724, -0.334], [0.0, 0.0, -0.334], [-1.573, 2.724, -0.334], [-3.145, 5.448, -0.334], [-6.291, -3.632, 0.334], [-1.573, 4.54, 0.334], [-4.718, -0.908, 0.334], [-6.291, 1.816, 0.334], [-1.573, -0.908, 0.334], [-3.145, 1.816, 0.334], [-4.718, 4.54, 0.334], [-6.291, -3.632, 2.3], [-1.573, 4.54, 2.3], [-4.718, -0.908, 2.3], [-6.291, 1.816, 2.3], [-1.573, -0.908, 2.3], [-3.145, 1.816, 2.3], [-4.718, 4.54, 2.3], [-4.718, -2.724, 2.872], [-6.291, 0.0, 2.872], [-3.145, 0.0, 2.872], [-4.718, 2.724, 2.872], [0.0, 0.0, 2.872], [-1.573, 2.724, 2.872], [-3.145, 5.448, 2.872], [-4.71, -2.725, 4.762], [-6.286, 0.0, 4.77], [-3.14, 0.005, 4.763], [-4.71, 2.724, 4.76], [0.005, 0.0, 4.764], [-1.568, 2.724, 4.772], [-3.141, 5.447, 4.77], [-6.279, -3.632, 5.424], [-1.568, 4.54, 5.428], [-4.706, -0.91, 5.421], [-6.28, 1.824, 5.423], [-1.569, -0.904, 5.424], [-3.146, 1.818, 5.435], [-4.715, 4.533, 5.429], [-4.711, 4.528, 7.388], [-6.27, 1.829, 7.38], [-6.264, -3.636, 7.385], [-4.696, -0.909, 7.378], [-1.567, -0.904, 7.386], [-3.14, 1.823, 7.402], [-1.56, 4.54, 7.413], [-6.251, 0.022, 7.923], [-1.548, 2.696, 7.939], [-3.163, 5.454, 7.94], [-3.137, 0.008, 7.978], [-6.275, -5.454, 7.96], [-4.69, -2.721, 7.974], [-4.712, 2.727, 8.02], [-6.255, 0.028, 9.811], [-3.152, 5.432, 9.845], [-1.506, 2.701, 9.851], [-3.14, 0.022, 9.864], [0.004, -0.012, 9.84], [-4.644, -2.709, 9.863], [-1.541, 4.546, 10.183], [-4.721, 2.712, 9.932], [-1.571, -0.894, 10.544], [-3.113, 1.822, 10.617], [-4.694, -0.903, 10.58], [-6.206, -3.644, 10.53], [-6.319, 1.799, 10.64], [-4.682, 4.523, 10.682], [-6.617, 3.874, 12.757], [-5.351, -0.586, 12.937], [-2.694, 2.264, 13.0], [-3.304, 6.742, 12.922], [-4.226, 4.423, 13.394], [-6.976, 1.395, 13.216], [-6.609, -2.661, 13.899], [-3.272, 0.095, 14.299], [-1.83, 4.767, 14.409], [-4.857, 2.092, 14.552], [-0.757, 0.393, 14.726], [-4.178, -2.225, 14.922], [-7.13, 1.311, 16.021], [-4.142, 4.146, 16.202], [-6.437, -2.823, 16.49], [-3.265, -0.218, 16.802], [-1.741, 4.605, 17.197], [-4.831, 1.835, 17.14], [-0.724, 0.28, 17.388], [-4.176, -2.477, 17.64], [-6.293, 3.413, 18.83], [-3.352, 6.29, 18.491], [-5.664, -0.374, 18.421], [-2.383, 2.217, 17.985], [-2.252, 4.013, 20.018], [-4.195, 1.839, 19.8], [-1.287, 0.86, 20.094], [-4.291, -2.328, 20.254]]}}], "notes_on_the_results": {"notes": ["in cell 2 part of the thin contact has sheared or left its crystal's sites, and the interface energy includes what that gained", "the search could add or remove atoms at the chemical potentials given, as if from a reservoir, and the interface energy includes what that gained; had the two crystals been their only source, with pure elements left over or the alloy's proportions shifted, the same cells would give 1.29 J/m², or less if those elements reacted in turn"]}, "run_times": ["structure search with the learned potential PET-MAD, 3 runs (165 to 166 atoms): 525 to 807 s each on 16 vCPUs (Intel Xeon).", "r²SCAN relaxation of a contact's cell in our DFT code, 2 runs (165 to 166 atoms): 201 to 460 s each on 16 vCPUs (Intel Xeon).", "r²SCAN single point of a contact's cell in our DFT code, 2 runs (165 to 166 atoms): 138 to 153 s each on 16 vCPUs (Intel Xeon).", "r²SCAN single point of the bulk semiconductor in our DFT code (4 atoms): 4 s on 16 vCPUs (AMD EPYC).", "r²SCAN single points of the bulk references in our DFT code, 3 runs (1 to 4 atoms): 5 to 6 s each on 8 vCPUs (AMD EPYC, Intel Xeon).", "r²SCAN single points of the bulk references in our DFT code, 3 runs (1 to 4 atoms): 4 to 7 s each on 16 vCPUs (AMD EPYC)."]}